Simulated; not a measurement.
{"formula": "PtAl", "space_group": "P2_13", "property": "relaxed structure and ground state", "method": {"name": "r²SCAN+rVV10", "program": "dft", "spin_orbit_shift_from": {"band gap": "r²SCAN+rVV10+SOC", "formation energy": "r²SCAN+rVV10+SOC"}, "in_general": "The crystal is relaxed with density functional theory in a plane-wave PAW code, using r²SCAN+rVV10, with spin. That is r²SCAN, a meta-GGA functional, with the nonlocal rVV10 term for dispersion forces. DFT starts from a learned potential's guess (PET-MAD or PET-OMat) where that lies near the starting structure, and from the starting structure too where the guess goes far. A few collinear magnetic orders are tried wherever a moment survives, and the relaxation keeps the starting symmetry unless such an order lowers it. All this is at 0 K, for perfectly ordered crystals, without zero-point energy, spin–orbit coupling or a Hubbard U."}, "structure": {"cell": {"a": 4.866}, "sites": [["Pt", "4a", 0.0953, 0.0953, 0.0953], ["Al", "4a", 0.4058, 0.4058, 0.4058]], "relaxed_in": "r²SCAN+rVV10", "starting_structure": "a calculated one from the Materials Project", "before_relaxation": {"space_group": "P2_13", "cell": {"a": 4.879}, "sites": [["Pt", "4a", 0.0949, 0.0949, 0.0949], ["Al", "4a", 0.406, 0.406, 0.406]]}}, "values": {"volume_Å3_per_atom": 14.41, "density_g_per_cm3": 12.8, "formation_energy_eV_per_atom": -1.091, "cohesive_energy_eV_per_atom": 6.02, "band_gap_eV": 0.0, "formation_energy_with_spin_orbit_eV_per_atom": -1.06, "band_gap_with_spin_orbit_eV": 0.0, "magnetic_order": "none"}, "notes_on_the_results": {"notes": ["Relaxed PtAl: space group P2_13, 8 atoms in the primitive cell, 14.41 Å³ per atom, 12.80 g/cm³", "Neighbours: Pt has 7 Al (3 at 2.60, 3 at 2.61 and 1 at 2.62 Å) and 6 Pt at 3.01 Å. Al has 7 Pt (3 at 2.60, 3 at 2.61 and 1 at 2.62 Å) and 6 Al at 3.01 Å.", "Formation energy: −1.091 eV per atom, from fcc Pt (space group Fm-3m) and fcc Al (space group Fm-3m).", "Cohesive energy: 6.02 eV per atom, from free atoms. The elements' own are Pt 6.12, Al 3.74. The calculated values leave out spin–orbit coupling, which lowers the cohesive energy of this crystal by 0.29 eV per atom, to 5.73. That estimate combines the change in its formation energy with those in the elements' own cohesive energies.", "Magnetism: no moments. No lower state came from starting with parallel spins.", "Band gap (r²SCAN+rVV10): none, so it is a metal. Its electrons could fill whole bands, but these overlap the next by at least 1.20 eV. The density of states at the Fermi level, averaged over about 0.1 eV, is 0.14 per eV per atom.", "In r²SCAN+rVV10 it is a metal with spin–orbit coupling and without it. The coupling raises the density of states at the Fermi level by 0.03 per eV per atom, to 0.17.", "In r²SCAN+rVV10 the coupling raises the formation energy by 0.031 eV per atom, to −1.060."]}, "run_times": {"this_calculation": ["r²SCAN+rVV10 single point, 5 runs (8 atoms): from 6 s (250 k-points, light settings) to 11 s (686 k-points) on 4 vCPUs (Intel Xeon), summing to 46 s.", "r²SCAN+rVV10 relaxation (8 atoms, 432 k-points, 4 steps): 5 s on 16 vCPUs (AMD EPYC).", "r²SCAN+rVV10 single point with band energies (8 atoms, 432 k-points, bands at 121 k-points): 18 s on 4 vCPUs (Intel Xeon).", "r²SCAN+rVV10 single point with density of states (8 atoms, 250 k-points, 2,000-point k-mesh for the density of states): 12 s on 4 vCPUs (Intel Xeon).", "r²SCAN+rVV10+SOC single point with density of states (8 atoms, 250 k-points, 2,000-point k-mesh for the density of states): 17 s on 16 vCPUs (AMD EPYC).", "Together these used 11 vCPU-minutes."]}}